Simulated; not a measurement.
{"formula": "BiOF", "space_group": "P4/nmm", "property": "band gap under pressure", "method": {"name": "r²SCAN, from cells of slightly less and more volume with the shape and atoms relaxed, at 0 K", "program": "dft", "known_error": "In our tests of r²SCAN on nine mostly stiff crystals without moments, the gap's dE/d ln V was on average 1.0 eV from the measured one and its dE/dP 7 meV per GPa, though a soft crystal's error per GPa can be many times that."}, "notes": ["The slopes leave out spin–orbit coupling, which can change them.", "The remaining notes are on the crystal's structure and ground state.", "With spin–orbit coupling a gap in r²SCAN is usually too narrow, so it needn't be nearer the real one than the gap without."], "caution": "Some of these results are doubtful; see the notes after them.", "structure": {"origin_choice": 2, "cell": {"a": 3.741, "c": 6.217}, "sites": [["Bi", "2c", 0.25, 0.25, 0.2077], ["O", "2a", 0.75, 0.25, 0], ["F", "2c", 0.25, 0.25, 0.6531]], "relaxed_in": "r²SCAN", "starting_structure": "a measured one from the Crystallography Open Database"}, "values": {"gap_slope_with_pressure_meV_per_GPa": null, "gap_slope_with_log_volume_eV": null, "least_direct_gap_slope_with_log_volume_eV": null, "hydrostatic_bulk_modulus_GPa": 101}, "ground_state": {"method": "r²SCAN", "program": "dft", "energy_above_hull_meV_per_atom": 0, "band_gap_eV": 3.77, "band_gap_with_spin_orbit_eV": 3.3, "magnetic_order": "none"}, "notes_on_the_results": {"notes": ["With 2% less and more volume (steps of 0.02 in ln V), and the shape and atoms relaxed, the pressure changes by +2.15 and −1.87 GPa, which is a bulk modulus of 101 GPa. Each 1% of volume changes a by 0.25% and c by 0.49%.", "The r²SCAN gap changes by +53 meV when squeezed and by −61 meV when stretched. Those make no single slope. The squeezed side alone gives a dE/d ln V of −2.63 eV and the stretched side −3.03, and neither counts as a result.", "The least direct gap changes by +53 meV when squeezed and by −61 meV when stretched. Those make no single slope. The squeezed side alone gives a dE/d ln V of −2.63 eV and the stretched side −3.03, and neither counts as a result.", "The remaining notes are on the crystal's structure and ground state.", "Without spin–orbit coupling, a wide gap in r²SCAN of an oxide of Bi is typically within about 10% of the measured edge of absorption."]}, "run_times": {"this_property": ["r²SCAN relaxation in a fixed cell, 7 runs (6 atoms, 392 k-points): from 4 s (1 step) to 12 s (5 steps) on 4 vCPUs (AMD EPYC), summing to 66 s.", "r²SCAN single point with band energies, 3 runs (6 atoms, 100 k-points, bands at 43 k-points): 2 s each on 4 vCPUs (AMD EPYC), summing to 6 s.", "Together these used 4.8 vCPU-minutes."]}}